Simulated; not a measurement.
{"formula": "Ca4DyO(BO3)3", "space_group": "Cm", "property": "effective masses", "method": {"name": "r²SCAN without spin–orbit coupling or phonons, as the bare bands' conductivity masses, averaged over each edge's carriers at 300 K", "program": "Our DFT code and BoltzTraP2 26.3.1"}, "notes": ["A carrier's mass is the harmonic mean over directions.", "The distance to the next band is the least at one k-point, among the states within 0.1 eV of the edge.", "Real 4f levels, which are left out, can lie within the gap, and then take the place of a band edge.", "The remaining notes are on the crystal's structure and ground state.", "Dy is calculated as trivalent, with its 4f electrons held in the core, so their moment and levels are left out. Its PAW file is pslibrary's, regenerated with an added f projector that was set by agreement with VASP.", "The gap in r²SCAN is usually too narrow, but the 4f levels that are left out, above all Pr's and Tb's, can really lie inside a wide gap, and make the real one narrower still."], "caution": "Some of these results are doubtful; see the notes after them.", "structure": {"cell": {"a": 8.057, "b": 15.962, "c": 3.525, "beta": 101.24}, "sites": [["Ca", "4b", 0, 0.112, 0], ["Ca", "4b", 0.1206, 0.317, 0.3254], ["Dy", "2a", 0.3612, 0, 0.6748], ["B", "2a", 0.7315, 0, 0.372], ["B", "4b", 0.3085, 0.1937, 0.754], ["O", "2a", 0.1896, 0, 0.0958], ["O", "2a", 0.557, 0, 0.2755], ["O", "4b", 0.1498, 0.1727, 0.5572], ["O", "4b", 0.318, 0.4253, 0.4201], ["O", "4b", 0.3304, 0.2681, 0.9526], ["O", "4b", 0.4445, 0.1407, 0.7485]], "relaxed_in": "r²SCAN", "starting_structure": "a calculated one from the Open Quantum Materials Database"}, "values": {"electron_mass_mₑ": 0.67, "electron_masses_by_direction_mₑ": {"at 6° from c": 0.46, "along b": 0.74, "at 6° from the normal to the bc plane": 1.0}, "electron_density_of_states_mass_mₑ": 0.67, "effective_density_of_conduction_states_at_300_K_per_cm3": 1.4e+19, "conduction_bottom_at": "Γ", "distance_to_the_next_conduction_band_eV": 0.73, "hole_mass_mₑ": 3.9, "hole_masses_by_direction_mₑ": {"along b": 2.5, "at 16° from [101]": 3.0, "at 28° from [10−1]": 21}, "hole_density_of_states_mass_mₑ": 4.6, "effective_density_of_valence_states_at_300_K_per_cm3": 2.5e+20, "valence_top_at": "Γ", "distance_to_the_next_valence_band_eV": 0.14}, "ground_state": {"method": "r²SCAN", "program": "our DFT code", "energy_above_hull_meV_per_atom": 3, "magnetic_order_without_4f_moments": "none"}, "notes_on_the_results": {"on_the_method": {"known_error": "We have no test on bands as narrow as its holes', whose masses depend strongly on the functional, and whose real carriers often hop as small polarons."}}, "run_times": {"this_property": ["Our DFT code, r²SCAN single point with band energies, 5 runs (18 atoms, 48 k-points): from 13 s (bands at 78 k-points) to 41 s (bands at 255 k-points) on 16 vCPUs (AMD EPYC), summing to 2.3 min.", "Our DFT code, r²SCAN single point with band energies (18 atoms, 48 k-points, bands at 5 k-points): 17 s on 4 vCPUs (AMD EPYC).", "BoltzTraP2, band interpolation and Boltzmann transport (18 atoms, 4 bands, 597 irreducible k-points): 26 s on 4 vCPUs (AMD EPYC).", "Together these used 40 vCPU-minutes."]}}